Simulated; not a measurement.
{"formula": "Ba3Sr12Mg", "space_group": "P4/mmm", "property": "orbital make-up of the electronic states", "method": {"name": "r²SCAN, with Löwdin's projections of the states", "program": "our DFT code", "known_error": "In our tests on 61 crystals, our DFT code and VASP agreed within 0.05 eV on a centre and 1 point on a share nine times in ten, but another choice of orbitals often changes a share by 10 to 60% of itself, and typically moves a centre by 0.1 eV, or by 0.3 for an early metal's d and 0.7 for a metal's p."}, "notes": ["Our DFT code projects the states on free atoms' orbitals, made orthogonal by Löwdin's method, and our own script averages over energy, so counts and shares are approximate."], "caution": "Some of these results are doubtful; see the notes after them.", "structure": {"cell": {"a": 6.132, "c": 23.746}, "sites": [["Ba", "1a", 0, 0, 0], ["Ba", "2g", 0, 0, 0.2641], ["Sr", "1c", 0.5, 0.5, 0], ["Sr", "1d", 0.5, 0.5, 0.5], ["Sr", "2h", 0.5, 0.5, 0.2677], ["Sr", "4i", 0, 0.5, 0.1327], ["Sr", "4i", 0, 0.5, 0.3982], ["Mg", "1b", 0, 0, 0.5]], "relaxed_in": "r²SCAN", "starting_structure": "a calculated one from the Alexandria database"}, "values": {"filled_shells": null, "shares_at_the_fermi_level_percent": null}, "ground_state": {"method": "r²SCAN", "program": "our DFT code", "energy_above_hull_meV_per_atom": 46, "magnetic_order": "ferromagnetic", "kind_of_order_is_decided_in_this_method": false}, "notes_on_the_results": {"notes": ["A run for this analysis departs from the ground state's: a moment differs by 0.47 μB. So one of the two isn't converged, or they are in different states. For that reason its figures, which follow, don't count as the crystal's values. Filled states per atom, of the shells that this analysis covers, with their centre, and in brackets their mean energies around the 10% and the 90% mark: Ba 5p, 6.0 electrons at −14.73 eV (−14.77 to −14.66). Energies are from the Fermi level, and states are counted down to −17 eV. A shell may have gaps between its marks, and a little weight in a distant band can pull either one far out.", "A run for this analysis departs from the ground state's: a moment differs by 0.47 μB. So one of the two isn't converged, or they are in different states. For that reason its figures, which follow, don't count as the crystal's values. States at the Fermi level, per eV and per atom of each element: Ba 5d 1.177 and Sr 4d 0.923. So the states there are 19% Ba 5d, 59% Sr 4d and 22% in other orbitals. The d shells of Ba and Sr are wide enough to take in part of their neighbours' states, so their shares can be too high. All the states, of both spins, per eV and atom: 1.165 at the Fermi level. Below it they average 1.149 over 0.3 eV and 0.883 over 1.5 eV, and above it 1.428 and 1.766. Within 1.5 eV of the Fermi level, and averaged over about 0.1 eV, that density is highest (2.19) at +1.15 eV. It is lowest (0.58) at the lower end of that range.", "The remaining notes are on the crystal's structure and ground state.", "The magnetic order is undecided, since no order with opposed spins was tried. DFT often gives a metal weak moments that the real one lacks, so this one's may not be real."]}, "run_times": {"this_property": ["Our DFT code, r²SCAN single point with density of states, 8 runs (16 atoms, 363-point k-mesh for the density of states, spin-polarised): from 2.8 min (108 k-points) to 8.1 min (243 k-points) on 16 vCPUs (AMD EPYC), summing to 39 min.", "Of these, the runs added for the analysis of the shells (methods run: r²SCAN) used 5.2 vCPU-hours.", "Of these, the runs added for the analysis of the Fermi level (methods run: r²SCAN) used 5.2 vCPU-hours.", "A calculation may also rest on runs that weren't added for it."]}}